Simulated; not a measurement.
{"formula": "Ra2MnTaO6", "space_group": "I4/mmm", "property": "electric field gradients and quadrupole couplings", "method": {"name": "r²SCAN+U (U = 1.7 eV on Mn)", "program": "dft", "known_error": "In our tests on 74 crystals, none a known magnet or with a U, 83 quadrupole couplings lay typically 10% from the measured ones, but small ones can be far off, and in four salts with nearly degenerate d orbitals Fe's Mössbauer splittings were mostly 1.6 to 3 times too large."}, "notes": ["The gradients are for atoms at rest. Vzz is the tensor's principal value of largest size. A coupling is the size of eQVzz/h, for the isotope's tabulated quadrupole moment Q (Stone, IAEA, INDC(NDS)-0833, 2021). A site's number counts its element's sites in the structure's order.", "Spin–orbit coupling is left out, which can move the gradients at and beside Ta. In our tests it moved some heavy elements' by next to nothing, and Bi's in Bi₂Se₃ by over half.", "We haven't compared a gradient at Ra with measurement, so the known error doesn't cover it.", "The gradients are those of the magnetic state, whose order, uneven filling of the orbitals or slight distortion can give a site a gradient or an asymmetry that the structure's symmetry forbids. Where it makes a site's atoms differ, the largest is given. An NQR line leaves out the hyperfine field of that order, which would split it.", "The remaining notes are on the crystal's structure and ground state.", "Nearly all the compounds of Ra from which the hull is built are copies of like elements' compounds, so a missing competing phase is likelier than usual.", "In our tests on oxides, the gap in r²SCAN with a U missed measured ones by 0.5 eV on average, and was about as often too wide as too narrow.", "r²SCAN+U can choose the wrong magnetic order, or give one to a crystal that really has none."], "caution": "The crystal's structure or ground state is in some doubt; see the notes after the results.", "values": {"sites": {"Ra": {"Vzz_1e21_V_per_m2": 2.24, "asymmetry": 0.0}, "Mn": {"Vzz_1e21_V_per_m2": 0.98, "asymmetry": 0.01, "Vzz_axis": "along c", "isotope": "55Mn", "quadrupole_coupling_size_MHz": 7.79, "highest_NQR_line_MHz": 2.34}, "Ta": {"Vzz_1e21_V_per_m2": -28.9, "asymmetry": 0.0, "isotope": "181Ta", "quadrupole_coupling_size_MHz": 2217, "highest_NQR_line_MHz": 475}, "O1": {"Vzz_1e21_V_per_m2": 1.27, "asymmetry": 0.01, "isotope": "17O", "quadrupole_coupling_size_MHz": 0.785, "highest_NQR_line_MHz": 0.235}, "O2": {"Vzz_1e21_V_per_m2": 6.51, "asymmetry": 0.17, "isotope": "17O", "quadrupole_coupling_size_MHz": 4.03, "highest_NQR_line_MHz": 1.2}}}, "structure": {"cell": {"a": 5.634, "c": 8.916}, "sites": [["Ra", "4d", 0, 0.5, 0.25], ["Mn", "2a", 0, 0, 0], ["Ta", "2b", 0, 0, 0.5], ["O", "4e", 0, 0, 0.2792], ["O", "8h", 0.2456, 0.2456, 0]], "relaxed_in": "r²SCAN+U (U = 1.7 eV on Mn)", "starting_structure": "a guess, made by putting other elements into another crystal's structure, with its cell estimated from like compounds, by learned potentials and a fit to DFT's volumes"}, "ground_state": {"method": "r²SCAN+U", "program": "dft", "energy_above_hull_meV_per_atom": 29, "magnetic_order": "antiferromagnetic"}, "notes_on_the_results": {"notes": ["By Löwdin's projections, Mn's d orbitals hold 5.01 electrons, and dxy + dx²−y² − (dxz + dyz)/2 − dz² is −0.37, with z along the axis of Vzz. These counts move charge from anions to cations, so they compare only between sites with like neighbours, and to about 0.03 electron. A positive imbalance makes Vzz more positive, but uneven p orbitals, which aren't counted, often outweigh it.", "The remaining notes are on the crystal's structure and ground state.", "In rougher runs, whose k-points may differ, another magnetic order lies only 0.4 meV per Mn above the one that is given, and has a gap in r²SCAN+U that is about 0.7 eV wider.", "The electrons with a U may settle in several states, and this is the lowest that a search found in this cell."]}, "run_times": {"this_property": ["r²SCAN+U single point with electric field gradients (20 atoms, 216 k-points, spin-polarised): 50 s on 16 vCPUs (Intel Xeon).", "r²SCAN+U single point (20 atoms, 216 k-points, spin-polarised): 53 s on 16 vCPUs (Intel Xeon).", "Together these used 27 vCPU-minutes."]}}